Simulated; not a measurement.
{"formula": "ZnV2O6", "space_group": "C2/m", "property": "Seebeck coefficient against doping and temperature", "of": {"carriers": "electrons"}, "method": {"name": "Boltzmann equation at a constant relaxation time, on HSE06's bands with spin–orbit coupling, as our own script fitted them to its levels and r²SCAN's", "program": "The DFT code and BoltzTraP2 26.3.1", "known_error": "In our only tests with gaps over 1 eV in r²SCAN, on three oxides and TiCoSb, whose gaps reach 2.2 eV, it fell short of all 14 measured coefficients, typically by a third."}, "notes": ["BoltzTraP2 interpolated the bands from 393 k-points that symmetry leaves distinct, and misses further points near the edges by about 1 meV.", "Each mass is that of one parabolic band with as many electrons and the same conductivity or Seebeck coefficient.", "The values without an axis are for grains of all orientations side by side. In so low a symmetry the axes are the conductivity's principal ones, which are found anew at each doping and temperature.", "While one sign of carrier conducts, the coefficient depends on how the relaxation time changes with energy, and not on its length. The second set of values has scattering in proportion to the density of states, which in doped crystals missed measurements by more, nearly always falling short, and sometimes had the wrong sign.", "Doping only moves the Fermi level in the static crystal's bands, which is crude at 10²¹ per cm³. Phonon drag and polarons are left out, and whether the crystal can be so doped or so heated isn't calculated.", "The remaining notes are on the crystal's structure and ground state.", "A measured crystal that otherwise matches it is reported with a distortion to a lower symmetry, which the calculated one lacks.", "In our tests on thirteen oxides of pentavalent V, the gap in r²SCAN was from 13% narrower than the measured one to 30% wider, and more often wider."], "caution": "Some of these results are doubtful; see the notes after them.", "values": {"net_doping_per_cm3": [1e+18, 1e+19, 1e+20, 1e+21], "seebeck_coefficient_microvolt_per_K": {"300 K": [-763, -565, -368, -179], "600 K": [-845, -647, -449, -254], "900 K": [-882, -684, -486, -288]}, "seebeck_coefficient_with_scattering_by_density_of_states_microvolt_per_K": {"300 K": [-700, -502, -307, -139], "600 K": [-817, -618, -421, -233], "900 K": [-870, -672, -474, -279]}, "seebeck_coefficient_by_axis_microvolt_per_K": {"best conducting": {"300 K": [-772, -573, -376, -189], "600 K": [-856, -658, -460, -264], "900 K": [-891, -692, -494, -296]}, "second": {"300 K": [-742, -544, -346, -153], "600 K": [-809, -611, -413, -216], "900 K": [-850, -651, -453, -256]}, "third": {"300 K": [-758, -559, -362, -174], "600 K": [-840, -642, -444, -248], "900 K": [-876, -677, -479, -281]}}, "conductivity_over_relaxation_time_1e18_per_ohm_m_s": {"300 K": [0.0087, 0.087, 0.86, 7.7], "600 K": [0.0067, 0.067, 0.67, 6.4], "900 K": [0.006, 0.06, 0.6, 5.9]}, "conductivity_over_relaxation_time_by_axis_1e18_per_ohm_m_s": {"best conducting": {"300 K": [0.017, 0.17, 1.7, 15], "600 K": [0.014, 0.14, 1.4, 14], "900 K": [0.013, 0.13, 1.3, 13]}, "second": {"300 K": [0.0066, 0.066, 0.64, 5.5], "600 K": [0.004, 0.04, 0.4, 3.6], "900 K": [0.003, 0.03, 0.3, 2.8]}, "third": {"300 K": [0.0025, 0.025, 0.25, 2.2], "600 K": [0.0019, 0.019, 0.19, 1.8], "900 K": [0.0016, 0.016, 0.16, 1.6]}}, "fermi_level_above_the_conduction_band_bottom_eV": {"300 K": [-0.17, -0.11, -0.05, 0.02], "600 K": [-0.4, -0.28, -0.16, -0.03], "900 K": [-0.64, -0.46, -0.28, -0.09]}, "conductivity_mass_in_electron_masses": {"300 K": [3.2, 3.2, 3.3, 3.7], "600 K": [4.2, 4.2, 4.2, 4.4], "900 K": [4.7, 4.7, 4.7, 4.8]}, "seebeck_mass_in_electron_masses": {"300 K": [8.1, 8.1, 8.1, 8.0], "600 K": [7.6, 7.6, 7.6, 7.6], "900 K": [6.8, 6.8, 6.8, 6.7]}, "highest_power_factor_over_relaxation_time_1e10_W_per_m_K2_s": {"300 K": 25, "600 K": 42, "900 K": 49}, "doping_at_that_power_factor_per_cm3": {"300 K": 1e+21, "600 K": 1e+21, "900 K": 1e+21}, "seebeck_coefficient_at_that_power_factor_microvolt_per_K": {"300 K": -179, "600 K": -254, "900 K": -288}, "gap_of_these_bands_eV": 3.81}, "structure": {"cell": {"a": 9.265, "b": 3.478, "c": 6.632, "beta": 110.34}, "sites": [["Zn", "2a", 0, 0, 0], ["V", "4i", 0.1959, 0, 0.6607], ["O", "4i", 0.0379, 0, 0.7276], ["O", "4i", 0.3059, 0, 0.4325], ["O", "4i", 0.3458, 0, 0.8888]], "relaxed_in": "r²SCAN", "starting_structure": "a calculated one from the Materials Project"}, "ground_state": {"method": "r²SCAN", "program": "dft", "energy_above_hull_meV_per_atom": 4, "magnetic_order": "none"}, "notes_on_the_results": {"notes": ["The bands are r²SCAN's, corrected by a fit to HSE06's own levels at 64 k-points. Near the edges the fit misses a point that is left out of it by about 3 meV, on average.", "The bands have a gap of 3.81 eV, against a gap of 2.62 eV in r²SCAN with spin–orbit coupling.", "Within 0.3 eV of their bottom, the conduction bands have minima at a point near k = (0.53, 0.38, −0.57) (4 valleys), at a point near k = (0.63, 0.45, 0.08) (4 valleys, 0.10 eV higher) and at the zone-boundary point k = (0, 0, 0.5) (one valley, 0.11 eV higher). Here k is in the reciprocal axes of the conventional cell. Valleys with a barrier of under 15 meV between them count as one.", "The highest power factor is sought among the dopings of 10¹⁷ to 10²¹ per cm³ that give the coefficient the carriers' own sign, and leave the Fermi level within 0.5 eV of the gap. At 300, 600 and 900 K it is still rising at one of those limits."]}, "run_times": {"this_property": ["r²SCAN+SOC single point with band energies, 5 runs (9 atoms, 108 k-points): from 16 s (bands at 13 k-points) to 59 s (bands at 134 k-points) on 16 vCPUs (AMD EPYC), summing to 2.9 min.", "Gaussian-process model of a hybrid's correction to the bands, 3 runs: 2 to 3 s each on 4 vCPUs (AMD EPYC), summing to 7 s.", "HSE06+SOC single point with band energies, 2 runs (9 atoms, 50 k-points, light settings): 3.4 min (bands at 20 k-points) and 9.8 min (bands at 26 k-points) on 16 vCPUs (AMD EPYC).", "BoltzTraP2, band interpolation and Boltzmann transport (9 atoms, 10 bands, 393 irreducible k-points): 6 s on 4 vCPUs (AMD EPYC).", "BoltzTraP2, band interpolation and search for valleys (9 atoms, 10 bands, 393 irreducible k-points): 2 s on 4 vCPUs (AMD EPYC).", "Together these used 4.3 vCPU-hours."]}}